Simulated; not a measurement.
{"material": "amorphous SiO₂/largely crystalline HfO₂ with an oxide layer of 50% Ho and 50% Lu", "family": "dipole layers between amorphous silica and largely crystalline hafnia", "design": {"dopant": "Lu", "codopant": "Ho", "share": 50}, "added_cations_1e14_per_cm2": {"Ho": 3.63, "Lu": 3.63}, "method": "Learned potentials made this structure. NEP89 quenched the two films, and PET-MAD relaxed them, and then, with every mass set to 25 u, melted the middle of the stack at 5000 K, held it at 3200 K for 4.5 ps, cooled it to 1400 K in 9 ps and then to 100 K, and relaxed it. r²SCAN in our DFT code at 500 eV (PAW, Γ point, dipole correction) then relaxed it for up to 12 steps, towards 0.12 eV/Å. Atoms tagged 0 stayed where the potentials put them, and those tagged 2 moved as one body. The undoped stacks' and crystalline oxides' values were calculated beforehand in our DFT code, with the same PAW files. A threshold shift is the vacuum step of a blank, which is the same stack with a layer of HfO₂, less this stack's. The learned potential is poor for open 4f shells, so it melted Y in place of Ho, and only the DFT relaxation tells the two apart. There Ho is trivalent, with its 4f electrons held in the core, so their levels are left out of the gap.", "check_against_measurements": "This method missed its check: for six elements, differences between mean shifts were 0.32 V off, where 0.25 was allowed and predicting no change gives 0.44. That supports a large change's direction, and not its size. The other quantities are unchecked. No measured shift was compared for Ho. No measured shift was compared for Lu.", "limits": "There is no silicon channel, gate metal or fixed charge, and the layer was put at the interface by hand. The potentials have no explicit long-range electrostatics. PET-MAD's energies favour large dipoles more than r²SCAN's do, so it probably exaggerates differences between layers. The slab's free faces can set its gap. The melt's height is fixed by an assumed volume for each oxide, which the added thickness mostly repeats.", "note": "This is one small glass. Its step scatters from glass to glass by 0.6 to 1.2 V, depending on the layer, so only the mean of many is a prediction. A state's shares are as our DFT code divides it among the atoms, and another division would give other shares.", "caution": "Some of these results are doubtful; see the notes after them.", "zero_of_the_shifts": "The blank only adds HfO₂ to HfO₂, which should shift nothing, yet its vacuum step lies 0.26 ± 0.05 V from that of the stack with no layer, for an unknown cause. So the zero of these shifts is unsure by about that much, and those from the blank were mostly more negative than the measured ones. This layer's mean shift is negative from the blank and positive from the stack with no layer, so the calculation doesn't show which way it moves a threshold.", "threshold_shift_of_all_cells_V": {"mean": -0.219, "standard_error": 0.072, "cells": 128, "mean_from_the_stack_with_no_layer": 0.046}, "r2SCAN": {"vacuum_step_hafnia_less_silica_eV": -0.965, "slab_gap_eV": 4.255, "highest_filled_state_shares": {"O": 0.87, "Si": 0.0, "Hf": 0.03, "Ho": 0.0, "Lu": 0.09}, "lowest_empty_state_shares": {"O": 0.43, "Si": 0.01, "Hf": 0.54, "Ho": 0.01, "Lu": 0.01}, "threshold_shift_V": -0.051, "largest_force_left_eV_per_angstrom": 0.432, "dopants": {"Ho": {"effective_coordination_number": 5.93, "oxygen_bond_angstrom": 2.285, "share_of_its_oxygens_on_Si": 0.11, "share_of_its_oxygens_on_Hf": 0.84}, "Lu": {"effective_coordination_number": 5.1, "oxygen_bond_angstrom": 2.218, "share_of_its_oxygens_on_Si": 0.35, "share_of_its_oxygens_on_Hf": 0.59}}, "Si_O_Si_bridges": 43, "oxygens_on_one_Si": 10, "O_O_bonds": 0}, "structure_from_the_learned_potentials": {"cell_angstrom": [10.5, 10.5, 29.0], "elements": "O Si O O O Si Si Si Si O O Si O O O O Si O O O O O O Si O Si O O O O O Si O O O O Si O O Si O O Si O Si Si O O O Si Si Si Si O Si Si O Si O O O Si Si O O O O O O O O O O Hf O O O Hf Hf Hf O O O Hf O O O O Hf Hf Hf Hf O Hf Hf O O O O O Hf Hf O O O Hf Hf Hf O O O O O O O Hf O O O O O O O Hf O O Hf Hf Hf O O Hf O O O O Hf O O O O O O Hf Ho O O Ho O O O Lu Lu O Ho Ho O Lu Lu O O O O O", "tags": "10011101111111000001100011010111011110101011100001010001110100000111000122221112212121111111212211222121222122221112111221121212211122112211221211111111111111111111", "positions_angstrom": [[1.036, 2.806, 13.176], [4.524, 10.298, 5.807], [1.972, 4.996, 6.353], [3.305, 10.333, 9.931], [2.061, 3.715, 10.728], [0.752, 3.485, 11.707], [3.104, 3.962, 6.923], [10.358, 8.91, 16.485], [5.914, 9.301, 10.909], [0.858, 8.266, 10.309], [7.089, 8.219, 11.178], [1.425, 8.06, 11.798], [8.656, 1.247, 12.172], [7.657, 2.843, 10.241], [4.598, 0.019, 7.445], [3.506, 0.895, 5.144], [0.924, 6.164, 6.818], [7.426, 4.479, 6.2], [9.435, 8.549, 8.517], [6.697, 6.798, 18.531], [10.276, 2.578, 10.735], [1.912, 10.171, 6.749], [0.801, 6.593, 8.387], [9.848, 1.529, 6.151], [0.298, 7.501, 12.791], [7.875, 6.754, 11.094], [3.828, 8.836, 5.583], [10.022, 5.734, 14.502], [4.62, 3.964, 6.256], [7.985, 1.416, 14.914], [4.171, 5.2, 10.964], [10.348, 7.502, 9.328], [3.237, 8.404, 8.102], [5.785, 2.5, 12.616], [5.038, 6.811, 13.066], [2.69, 7.084, 11.833], [3.303, 10.136, 11.56], [7.57, 10.186, 7.4], [4.466, 2.736, 10.185], [2.565, 8.672, 6.627], [6.07, 0.481, 11.102], [9.697, 3.078, 6.558], [4.984, 1.817, 11.414], [3.668, 1.108, 12.13], [3.826, 6.022, 12.338], [2.15, 1.126, 6.027], [9.974, 0.565, 7.464], [9.91, 5.659, 6.434], [6.497, 2.114, 6.787], [3.475, 4.08, 10.001], [7.138, 0.727, 6.217], [8.864, 1.781, 10.651], [8.919, 4.444, 6.906], [8.658, 4.427, 8.525], [4.135, 9.626, 8.73], [7.347, 4.251, 9.458], [5.492, 9.038, 9.381], [9.945, 6.092, 12.981], [6.092, 4.233, 8.402], [1.945, 9.568, 12.172], [2.488, 2.455, 6.923], [8.942, 10.105, 8.282], [6.124, 3.7, 6.859], [1.508, 7.546, 6.144], [8.492, 1.073, 5.372], [7.05, 5.505, 10.457], [8.798, 0.442, 9.696], [9.223, 6.766, 10.2], [3.309, 4.565, 8.388], [6.03, 0.002, 5.271], [0.724, 1.404, 5.294], [0.056, 4.944, 11.98], [3.51, 2.622, 22.038], [5.26, 3.738, 22.319], [0.013, 5.148, 21.838], [5.253, 5.109, 23.788], [3.638, 6.81, 18.422], [6.975, 0.174, 19.677], [7.095, 5.134, 19.692], [7.012, 1.155, 23.429], [7.01, 10.398, 21.847], [5.485, 9.567, 16.252], [1.758, 10.359, 23.801], [7.066, 1.085, 13.283], [7.007, 7.872, 22.03], [7.091, 9.247, 18.188], [0.051, 9.238, 18.137], [3.336, 9.249, 17.975], [1.79, 7.888, 18.592], [3.577, 0.114, 19.649], [0.001, 5.324, 19.798], [5.228, 8.355, 14.386], [3.498, 5.149, 21.838], [8.819, 2.663, 18.274], [8.763, 3.737, 22.322], [8.756, 5.112, 23.789], [1.786, 1.16, 19.883], [1.897, 4.772, 15.983], [8.765, 10.359, 23.799], [5.26, 10.36, 23.802], [5.257, 8.99, 22.329], [3.398, 5.158, 19.679], [3.507, 10.398, 21.845], [4.867, 7.112, 16.002], [0.012, 2.622, 22.04], [3.503, 6.4, 23.423], [1.76, 3.739, 22.326], [0.005, 0.186, 19.698], [0.011, 10.4, 21.841], [0.006, 7.874, 22.033], [5.264, 2.302, 23.849], [1.752, 7.552, 23.853], [8.756, 3.898, 20.153], [5.193, 9.199, 20.011], [3.576, 3.956, 18.133], [3.511, 1.153, 23.429], [7.285, 1.27, 17.722], [1.772, 3.961, 20.182], [5.261, 4.403, 20.184], [1.762, 2.302, 23.856], [5.258, 7.55, 23.851], [3.406, 8.918, 14.542], [3.527, 1.242, 17.942], [7.005, 6.402, 23.418], [10.488, 4.032, 18.301], [7.002, 5.148, 21.834], [5.2, 8.141, 17.838], [8.758, 8.99, 22.325], [0.012, 1.151, 23.429], [1.759, 9.162, 20.142], [9.447, 3.19, 16.241], [8.586, 7.84, 18.653], [7.014, 2.623, 22.035], [8.753, 7.552, 23.85], [1.722, 1.742, 15.742], [8.704, 1.249, 19.905], [1.756, 8.99, 22.326], [3.505, 7.873, 22.039], [4.446, 2.173, 15.571], [1.712, 6.456, 19.974], [1.756, 5.11, 23.8], [8.761, 2.303, 23.856], [8.808, 9.187, 20.156], [0.006, 6.404, 23.423], [5.287, 2.625, 17.702], [8.875, 8.195, 16.536], [1.224, 8.003, 16.305], [2.781, 6.661, 15.326], [3.155, 5.174, 13.564], [4.596, 9.14, 11.888], [6.67, 9.736, 13.906], [10.34, 5.116, 16.417], [10.228, 1.779, 14.928], [10.061, 10.212, 15.6], [1.77, 2.615, 18.183], [3.403, 0.245, 16.016], [7.143, 3.938, 18.089], [7.589, 10.207, 16.204], [2.786, 3.276, 14.66], [10.401, 1.371, 18.062], [8.386, 6.413, 12.582], [10.402, 6.656, 18.161], [5.334, 1.308, 19.697], [8.731, 6.409, 20.046]]}, "structure_after_r2SCAN": {"cell_angstrom": [10.5, 10.5, 29.0], "elements": "O Si O O O Si Si Si Si O O Si O O O O Si O O O O O O Si O Si O O O O O Si O O O O Si O O Si O O Si O Si Si O O O Si Si Si Si O Si Si O Si O O O Si Si O O O O O O O O O O Hf O O O Hf Hf Hf O O O Hf O O O O Hf Hf Hf Hf O Hf Hf O O O O O Hf Hf O O O Hf Hf Hf O O O O O O O Hf O O O O O O O Hf O O Hf Hf Hf O O Hf O O O O Hf O O O O O O Hf Ho O O Ho O O O Lu Lu O Ho Ho O Lu Lu O O O O O", "tags": "10011101111111000001100011010111011110101011100001010001110100000111000122221112212121111111212211222121222122221112111221121212211122112211221211111111111111111111", "positions_angstrom": [[1.213, 2.585, 12.96], [4.524, 10.298, 5.807], [1.972, 4.996, 6.353], [3.282, 10.27, 9.951], [2.031, 3.607, 10.596], [0.742, 3.336, 11.575], [3.104, 3.962, 6.923], [10.823, 8.343, 16.022], [5.975, 9.286, 10.856], [0.908, 8.178, 10.367], [7.176, 8.228, 11.089], [1.545, 7.852, 11.821], [8.392, 1.321, 12.201], [7.593, 2.809, 10.176], [4.598, 0.019, 7.445], [3.506, 0.895, 5.144], [0.924, 6.164, 6.818], [7.426, 4.479, 6.2], [9.435, 8.549, 8.517], [7.138, 6.23, 18.162], [10.208, 2.42, 10.703], [1.912, 10.171, 6.749], [0.801, 6.593, 8.387], [9.848, 1.529, 6.151], [0.419, 7.255, 12.794], [7.901, 6.737, 11.063], [3.828, 8.836, 5.583], [9.934, 5.402, 14.391], [4.62, 3.964, 6.256], [8.313, 1.015, 14.8], [4.267, 5.009, 10.776], [10.366, 7.506, 9.341], [3.237, 8.404, 8.102], [5.658, 2.561, 12.51], [5.368, 6.587, 12.608], [2.814, 6.873, 11.757], [3.355, 10.014, 11.565], [7.57, 10.186, 7.4], [4.379, 2.537, 10.049], [2.565, 8.672, 6.627], [6.054, 0.454, 11.04], [9.697, 3.078, 6.558], [5.001, 1.744, 11.319], [3.701, 1.003, 12.15], [4.033, 5.838, 12.136], [2.15, 1.126, 6.027], [9.974, 0.565, 7.464], [9.91, 5.659, 6.434], [6.497, 2.114, 6.787], [3.466, 3.929, 9.906], [7.138, 0.727, 6.217], [8.731, 1.722, 10.687], [8.919, 4.444, 6.906], [8.658, 4.427, 8.525], [4.135, 9.626, 8.73], [7.345, 4.24, 9.447], [5.505, 9.029, 9.34], [9.962, 5.916, 12.922], [6.092, 4.233, 8.402], [2.068, 9.362, 12.26], [2.488, 2.455, 6.923], [8.942, 10.105, 8.282], [6.124, 3.7, 6.859], [1.508, 7.546, 6.144], [8.492, 1.073, 5.372], [7.079, 5.487, 10.445], [8.732, 0.386, 9.713], [9.252, 6.73, 10.177], [3.309, 4.565, 8.388], [6.03, 0.002, 5.271], [0.724, 1.404, 5.294], [0.032, 4.772, 11.892], [4.001, 2.012, 21.568], [5.752, 3.128, 21.85], [0.505, 4.538, 21.368], [5.745, 4.499, 23.319], [3.991, 6.18, 17.734], [7.502, -0.388, 19.251], [7.57, 4.543, 19.239], [7.504, 0.545, 22.959], [7.502, 9.789, 21.377], [5.923, 9.064, 16.002], [2.25, 9.749, 23.331], [6.869, 1.07, 13.541], [7.499, 7.262, 21.56], [7.58, 8.669, 17.798], [0.572, 8.697, 17.662], [3.77, 8.678, 17.547], [2.218, 7.334, 18.147], [4.039, -0.445, 19.18], [0.499, 4.763, 19.356], [5.686, 7.898, 14.085], [3.99, 4.539, 21.368], [9.324, 2.109, 17.854], [9.255, 3.127, 21.853], [9.248, 4.502, 23.32], [2.28, 0.611, 19.366], [2.382, 4.137, 15.562], [9.257, 9.75, 23.329], [5.752, 9.75, 23.333], [5.749, 8.38, 21.86], [3.877, 4.551, 19.175], [3.998, 9.788, 21.376], [5.585, 6.573, 15.619], [0.504, 2.012, 21.57], [3.995, 5.79, 22.953], [2.252, 3.13, 21.856], [0.516, -0.374, 19.23], [0.503, 9.79, 21.372], [0.498, 7.264, 21.563], [5.755, 1.692, 23.379], [2.244, 6.943, 23.383], [9.242, 3.308, 19.694], [5.629, 8.574, 19.54], [4.104, 3.369, 17.618], [4.003, 0.543, 22.959], [7.767, 0.693, 17.401], [2.305, 3.37, 19.685], [5.736, 3.775, 19.696], [2.254, 1.692, 23.386], [5.75, 6.94, 23.381], [3.84, 8.248, 14.413], [4.036, 0.694, 17.468], [7.497, 5.793, 22.949], [10.998, 3.465, 17.89], [7.494, 4.538, 21.364], [5.693, 7.621, 17.47], [9.25, 8.38, 21.856], [0.504, 0.541, 22.96], [2.225, 8.601, 19.702], [9.973, 2.677, 15.854], [9.04, 7.249, 18.227], [7.506, 2.013, 21.566], [9.245, 6.942, 23.38], [2.295, 1.229, 15.247], [9.234, 0.676, 19.494], [2.248, 8.38, 21.856], [3.997, 7.263, 21.569], [5.268, 1.412, 14.976], [2.23, 5.884, 19.518], [2.248, 4.5, 23.33], [9.253, 1.693, 23.386], [9.317, 8.6, 19.696], [0.498, 5.794, 22.953], [5.82, 2.007, 17.354], [9.317, 7.694, 16.14], [1.639, 7.359, 15.868], [3.433, 6.068, 15.318], [3.569, 4.903, 13.383], [4.668, 9.051, 11.832], [6.804, 9.584, 13.687], [10.882, 4.577, 15.997], [10.62, 1.26, 14.542], [10.537, 9.652, 15.14], [2.26, 2.053, 17.631], [3.899, -0.328, 15.612], [7.635, 3.359, 17.633], [8.041, 9.666, 15.821], [3.276, 2.749, 14.082], [10.887, 0.806, 17.583], [8.435, 6.414, 12.552], [10.87, 6.11, 17.754], [5.813, 0.706, 19.269], [9.209, 5.81, 19.605]]}, "notes_on_the_results": {"known_limit": "Where our DFT code holds a lanthanide's 4f shell in the core, it uses pslibrary's PAW files with an added f projector. That projector was set by agreement with VASP, so a repeat in VASP isn't wholly independent. "}, "run_times": ["melt and quench of 2 cells with the learned potential PET-MAD, 64 runs (164 atoms): 3,390 to 8,119 s each on 4 vCPUs (AMD EPYC).", "r²SCAN relaxation in our DFT code, 128 runs (164 atoms): 139 to 1,400 s each on 16 vCPUs (AMD EPYC, Intel Xeon).", "HSE06 single point in our DFT code, 4 runs (164 atoms): 642 to 1,086 s each on 16 vCPUs (AMD EPYC, Intel Xeon)."]}